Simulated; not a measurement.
{"material": "amorphous SiO₂/largely crystalline HfO₂ with an oxide layer of 75% Nd and 25% In", "family": "dipole layers between amorphous silica and largely crystalline hafnia", "design": {"dopant": "In", "codopant": "Nd", "share": 75}, "added_cations_1e14_per_cm2": {"In": 1.81, "Nd": 5.44}, "method": "Learned potentials made this structure. NEP89 quenched the two films, and PET-MAD relaxed them, and then, with every mass set to 25 u, melted the middle of the stack at 5000 K, held it at 3200 K for 4.5 ps, cooled it to 1400 K in 9 ps and then to 100 K, and relaxed it. r²SCAN in our DFT code at 500 eV (PAW, Γ point, dipole correction) then relaxed it for up to 12 steps, towards 0.12 eV/Å. Atoms tagged 0 stayed where the potentials put them, and those tagged 2 moved as one body. The undoped stacks' and crystalline oxides' values were calculated beforehand in our DFT code, with the same PAW files. A threshold shift is the vacuum step of a blank, which is the same stack with a layer of HfO₂, less this stack's. The learned potential is poor for open 4f shells, so it melted La in place of Nd, and only the DFT relaxation tells the two apart. There Nd is trivalent, with its 4f electrons held in the core, so their levels are left out of the gap.", "check_against_measurements": "This method missed its check: for six elements, differences between mean shifts were 0.32 V off, where 0.25 was allowed and predicting no change gives 0.44. That supports a large change's direction, and not its size. The other quantities are unchecked. No measured shift was compared for In. No measured shift was compared for Nd.", "limits": "There is no silicon channel, gate metal or fixed charge, and the layer was put at the interface by hand. The potentials have no explicit long-range electrostatics. PET-MAD's energies favour large dipoles more than r²SCAN's do, so it probably exaggerates differences between layers. The slab's free faces can set its gap. The melt's height is fixed by an assumed volume for each oxide, which the added thickness mostly repeats.", "note": "This is one small glass. Its step scatters from glass to glass by 0.6 to 1.2 V, depending on the layer, so only the mean of many is a prediction. A state's shares are as our DFT code divides it among the atoms, and another division would give other shares.", "caution": "Some of these results are doubtful; see the notes after them.", "zero_of_the_shifts": "The blank only adds HfO₂ to HfO₂, which should shift nothing, yet its vacuum step lies 0.26 ± 0.05 V from that of the stack with no layer, for an unknown cause. So the zero of these shifts is unsure by about that much, and those from the blank were mostly more negative than the measured ones.", "threshold_shift_of_all_cells_V": {"mean": -0.506, "standard_error": 0.07, "cells": 128, "mean_from_the_stack_with_no_layer": -0.242}, "r2SCAN": {"vacuum_step_hafnia_less_silica_eV": -2.2, "slab_gap_eV": 3.465, "highest_filled_state_shares": {"Si": 0.02, "O": 0.93, "Hf": 0.0, "In": 0.0, "Nd": 0.04}, "lowest_empty_state_shares": {"Si": 0.0, "O": 0.48, "Hf": 0.4, "In": 0.09, "Nd": 0.03}, "threshold_shift_V": 1.239, "largest_force_left_eV_per_angstrom": 0.049, "dopants": {"In": {"effective_coordination_number": 4.3, "oxygen_bond_angstrom": 2.087, "share_of_its_oxygens_on_Si": 0.25, "share_of_its_oxygens_on_Hf": 0.5}, "Nd": {"effective_coordination_number": 4.65, "oxygen_bond_angstrom": 2.332, "share_of_its_oxygens_on_Si": 0.61, "share_of_its_oxygens_on_Hf": 0.35}}, "Si_O_Si_bridges": 41, "oxygens_on_one_Si": 14, "O_O_bonds": 0}, "structure_from_the_learned_potentials": {"cell_angstrom": [10.5, 10.5, 29.0], "elements": "Si O Si O O Si Si O Si O O O O Si O Si O O O O Si O Si O O Si Si Si O O O O Si O O Si O O O Si O O O Si O Si O O O O O O O Si Si O O O O O O O Si Si Si O Si O O Si O O Hf Hf Hf Hf Hf O O O Hf Hf O Hf Hf O O O O O O Hf O O O O O O Hf Hf O Hf O O O O O O Hf O O O Hf O Hf O Hf Hf O O O O O Hf O Hf O O O O O Hf Hf O Hf Hf O O O O O O O O In O Nd In O O O O O Nd Nd O O O O Nd O Nd Nd O", "tags": "11110010100100000000010111100001010100101010001010110011000111111111001122212222211122112112121211111212111212122212112122121212122112212111212211111111111111111111", "positions_angstrom": [[6.945, 4.734, 8.874], [4.029, 4.258, 11.404], [1.626, 2.64, 13.487], [1.036, 7.545, 12.497], [0.617, 8.298, 5.55], [5.634, 7.336, 8.23], [3.997, 3.99, 9.797], [6.863, 6.361, 8.68], [0.135, 7.424, 11.088], [8.092, 10.269, 7.626], [0.619, 5.64, 5.685], [4.993, 8.077, 9.482], [3.835, 1.949, 5.059], [0.667, 4.243, 6.515], [4.625, 6.351, 7.404], [8.202, 0.136, 6.031], [4.425, 3.103, 7.301], [7.179, 9.641, 5.219], [0.771, 4.534, 8.114], [8.822, 2.155, 8.26], [4.677, 1.736, 8.139], [5.443, 4.388, 9.274], [8.435, 2.931, 6.893], [2.721, 9.778, 9.384], [6.755, 2.55, 12.127], [2.64, 7.82, 12.634], [3.655, 4.809, 12.862], [1.352, 7.004, 6.145], [7.817, 1.752, 5.908], [5.42, 7.312, 5.058], [9.778, 3.491, 6.193], [0.427, 8.636, 10.044], [3.579, 0.453, 5.702], [9.326, 2.452, 11.244], [2.006, 3.444, 6.083], [3.945, 9.103, 10.225], [9.753, 10.49, 5.551], [1.272, 7.04, 7.779], [4.904, 10.119, 10.983], [5.799, 8.831, 5.624], [1.025, 1.762, 12.3], [2.869, 7.014, 5.597], [2.159, 4.187, 13.16], [7.788, 0.97, 8.674], [6.238, 1.427, 8.463], [0.658, 9.84, 6.047], [7.836, 4.23, 10.112], [2.009, 0.063, 5.493], [0.734, 6.13, 10.265], [0.725, 9.852, 7.656], [7.93, 0.426, 10.133], [9.108, 7.424, 11.491], [3.978, 0.544, 7.28], [3.627, 3.347, 5.905], [8.843, 6.19, 16.414], [0.454, 0.663, 10.051], [5.976, 8.555, 7.217], [4.214, 4.76, 5.306], [7.401, 4.099, 7.416], [3.02, 9.03, 13.614], [10.022, 6.261, 15.363], [3.908, 2.346, 9.52], [8.055, 3.406, 11.534], [1.463, 5.765, 8.88], [10.229, 1.124, 11.484], [2.916, 5.08, 9.23], [1.079, 9.886, 9.266], [8.302, 4.419, 12.764], [4.566, 9.791, 5.141], [4.319, 6.324, 5.801], [9.494, 10.461, 12.329], [3.217, 8.014, 11.172], [6.856, 4.351, 22.41], [9.443, 2.598, 23.509], [4.193, 9.6, 23.502], [2.542, 4.155, 18.484], [9.446, 9.598, 23.506], [8.296, 0.852, 23.934], [5.447, 6.099, 21.926], [2.725, 6.1, 22.121], [1.609, 4.351, 22.413], [5.402, 6.082, 19.88], [4.146, 4.498, 19.63], [10.392, 2.599, 19.855], [9.442, 6.097, 23.508], [5.487, 4.354, 23.885], [9.272, 0.872, 19.941], [1.339, 4.318, 20.248], [0.237, 7.853, 23.875], [3.776, 9.636, 18.304], [3.875, 2.452, 18.182], [1.61, 7.851, 22.405], [2.953, 1.834, 13.982], [8.295, 4.351, 23.937], [6.799, 9.835, 13.357], [0.236, 4.346, 23.883], [2.51, 0.852, 16.518], [9.146, 2.637, 18.16], [2.466, 8.016, 18.358], [2.636, 0.794, 18.652], [4.079, 0.853, 20.115], [6.858, 7.846, 22.407], [4.098, 7.521, 19.487], [2.722, 2.603, 22.125], [6.568, 0.845, 20.173], [8.273, 0.831, 16.348], [9.304, 7.773, 19.992], [0.198, 2.593, 21.927], [5.269, 2.551, 19.761], [7.977, 6.097, 22.115], [6.562, 7.915, 20.264], [5.444, 2.609, 21.926], [6.86, 0.851, 22.407], [2.722, 9.602, 22.114], [10.38, 9.604, 19.82], [5.486, 0.852, 23.874], [7.863, 0.826, 18.344], [5.223, 9.61, 19.764], [8.296, 7.844, 23.934], [9.335, 6.15, 18.02], [7.972, 2.603, 22.12], [3.046, 7.855, 23.932], [9.067, 9.57, 18.236], [4.193, 2.602, 23.511], [1.335, 7.85, 20.192], [1.607, 0.851, 22.407], [9.32, 4.423, 19.945], [3.046, 0.849, 23.933], [1.238, 9.678, 18.317], [0.195, 9.602, 21.921], [5.487, 7.851, 23.878], [7.847, 7.946, 18.527], [7.86, 4.28, 18.5], [3.046, 4.354, 23.942], [4.195, 6.101, 23.511], [0.074, 6.108, 19.777], [5.445, 9.597, 21.918], [6.56, 9.592, 18.254], [6.721, 6.088, 18.402], [6.615, 4.266, 20.265], [0.202, 6.096, 21.928], [1.308, 0.858, 20.282], [0.236, 0.846, 23.881], [7.969, 9.598, 22.125], [3.847, 2.425, 15.838], [2.816, 4.194, 16.472], [8.492, 9.568, 14.835], [2.117, 9.652, 15.331], [5.629, 1.942, 15.028], [7.983, 7.581, 16.418], [2.382, 7.82, 16.349], [0.583, 3.057, 14.66], [4.729, 4.435, 13.971], [0.012, 1.682, 16.306], [7.625, 9.143, 11.309], [1.269, 2.531, 18.331], [3.28, 6.397, 13.184], [1.617, 6.021, 18.292], [6.618, 2.633, 18.246], [1.652, 5.733, 15.198], [0.161, 10.166, 15.214], [5.19, 0.976, 12.84], [6.922, 3.789, 14.37], [8.003, 4.779, 16.405]]}, "structure_after_r2SCAN": {"cell_angstrom": [10.5, 10.5, 29.0], "elements": "Si O Si O O Si Si O Si O O O O Si O Si O O O O Si O Si O O Si Si Si O O O O Si O O Si O O O Si O O O Si O Si O O O O O O O Si Si O O O O O O O Si Si Si O Si O O Si O O Hf Hf Hf Hf Hf O O O Hf Hf O Hf Hf O O O O O O Hf O O O O O O Hf Hf O Hf O O O O O O Hf O O O Hf O Hf O Hf Hf O O O O O Hf O Hf O O O O O Hf Hf O Hf Hf O O O O O O O O In O Nd In O O O O O Nd Nd O O O O Nd O Nd Nd O", "tags": "11110010100100000000010111100001010100101010001010110011000111111111001122212222211122112112121211111212111212122212112122121212122112212111212211111111111111111111", "positions_angstrom": [[6.954, 4.721, 8.874], [4.101, 4.251, 11.327], [1.786, 2.317, 13.458], [0.95, 7.671, 12.391], [0.617, 8.298, 5.55], [5.634, 7.336, 8.23], [3.994, 3.986, 9.727], [6.863, 6.361, 8.68], [0.029, 7.414, 11.037], [8.092, 10.269, 7.626], [0.619, 5.64, 5.685], [5.051, 8.093, 9.502], [3.835, 1.949, 5.059], [0.667, 4.243, 6.515], [4.625, 6.351, 7.404], [8.202, 0.136, 6.031], [4.425, 3.103, 7.301], [7.179, 9.641, 5.219], [0.771, 4.534, 8.114], [8.822, 2.155, 8.26], [4.677, 1.736, 8.139], [5.442, 4.387, 9.22], [8.435, 2.931, 6.893], [2.646, 9.664, 9.424], [6.746, 2.514, 12.14], [2.566, 7.68, 12.544], [3.562, 4.665, 12.746], [1.352, 7.004, 6.145], [7.817, 1.752, 5.908], [5.42, 7.312, 5.058], [9.778, 3.491, 6.193], [0.236, 8.583, 9.931], [3.579, 0.453, 5.702], [9.318, 2.358, 11.348], [2.006, 3.444, 6.083], [3.896, 9.02, 10.239], [9.753, 10.49, 5.551], [1.272, 7.04, 7.779], [4.815, 10.066, 10.995], [5.799, 8.831, 5.624], [0.939, 1.44, 12.449], [2.869, 7.014, 5.597], [2.146, 3.865, 12.985], [7.788, 0.97, 8.674], [6.238, 1.427, 8.463], [0.658, 9.84, 6.047], [7.824, 4.165, 10.115], [2.009, 0.063, 5.493], [0.686, 6.118, 10.259], [0.725, 9.852, 7.656], [7.918, 0.402, 10.132], [9.008, 7.374, 11.495], [3.978, 0.544, 7.28], [3.627, 3.347, 5.905], [9.032, 5.661, 16.222], [0.406, 0.591, 10.086], [5.976, 8.555, 7.217], [4.214, 4.76, 5.306], [7.401, 4.099, 7.416], [3.136, 8.786, 13.55], [10.269, 5.722, 15.254], [3.884, 2.34, 9.496], [8.06, 3.363, 11.553], [1.445, 5.771, 8.879], [10.15, 0.968, 11.519], [2.904, 5.092, 9.222], [1.012, 9.828, 9.261], [8.269, 4.404, 12.761], [4.566, 9.791, 5.141], [4.319, 6.324, 5.801], [9.398, 10.266, 12.314], [3.235, 7.824, 11.11], [6.973, 3.762, 22.242], [9.56, 2.009, 23.34], [4.31, 9.011, 23.333], [2.686, 3.592, 18.394], [9.562, 9.009, 23.338], [8.413, 0.262, 23.766], [5.564, 5.51, 21.757], [2.842, 5.511, 21.953], [1.726, 3.762, 22.244], [5.551, 5.495, 19.705], [4.284, 3.911, 19.542], [10.506, 2.027, 19.671], [9.559, 5.508, 23.34], [5.604, 3.765, 23.717], [9.405, 0.304, 19.736], [1.448, 3.732, 20.112], [0.353, 7.264, 23.706], [3.903, 9.062, 18.152], [3.997, 1.878, 18.083], [1.726, 7.262, 22.236], [3.201, 1.582, 13.776], [8.412, 3.762, 23.768], [6.835, 9.542, 13.176], [0.353, 3.757, 23.714], [2.635, 0.371, 16.375], [9.28, 2.062, 17.947], [2.6, 7.43, 18.225], [2.771, 0.219, 18.514], [4.215, 0.262, 19.972], [6.975, 7.257, 22.238], [4.239, 6.921, 19.308], [2.839, 2.014, 21.956], [6.7, 0.248, 20.012], [8.436, 0.206, 16.148], [9.428, 7.186, 19.817], [0.315, 2.004, 21.758], [5.42, 1.962, 19.607], [8.094, 5.508, 21.946], [6.702, 7.326, 20.092], [5.56, 2.02, 21.757], [6.976, 0.262, 22.238], [2.839, 9.013, 21.945], [10.505, 9.025, 19.642], [5.602, 0.263, 23.705], [7.999, 0.236, 18.103], [5.369, 9.028, 19.588], [8.413, 7.255, 23.766], [9.447, 5.592, 17.849], [8.089, 2.014, 21.952], [3.163, 7.266, 23.763], [9.198, 8.985, 18.082], [4.31, 2.013, 23.343], [1.461, 7.284, 20.038], [1.724, 0.262, 22.239], [9.438, 3.846, 19.742], [3.163, 0.26, 23.764], [1.369, 9.105, 18.136], [0.312, 9.013, 21.753], [5.604, 7.262, 23.709], [7.983, 7.372, 18.315], [7.99, 3.7, 18.28], [3.162, 3.765, 23.774], [4.311, 5.512, 23.342], [0.18, 5.532, 19.603], [5.562, 9.008, 21.75], [6.682, 9.014, 18.067], [6.835, 5.503, 18.202], [6.767, 3.69, 20.091], [0.319, 5.507, 21.759], [1.433, 0.275, 20.122], [0.353, 0.257, 23.712], [8.086, 9.009, 21.956], [3.946, 1.972, 15.762], [3.127, 3.79, 16.465], [8.711, 9.133, 14.438], [2.234, 9.103, 15.32], [5.78, 1.816, 14.944], [8.168, 7.053, 16.2], [2.538, 7.246, 16.229], [0.992, 2.706, 14.831], [4.577, 4.435, 13.946], [0.155, 1.14, 16.17], [7.489, 8.997, 11.098], [1.393, 1.968, 18.161], [2.973, 6.176, 13.079], [1.727, 5.446, 18.159], [6.75, 2.048, 18.083], [1.891, 5.199, 15.162], [0.319, 9.684, 15.084], [5.39, 0.793, 12.817], [6.75, 3.788, 14.258], [8.146, 4.263, 16.189]]}, "notes_on_the_results": {"known_limit": "Where our DFT code holds a lanthanide's 4f shell in the core, it uses pslibrary's PAW files with an added f projector. That projector was set by agreement with VASP, so a repeat in VASP isn't wholly independent. "}, "run_times": ["melt and quench of 2 cells with the learned potential PET-MAD, 64 runs (164 atoms): 2,383 to 6,488 s each on 4 vCPUs (AMD EPYC, Intel Xeon).", "r²SCAN relaxation in our DFT code, 128 runs (164 atoms): 178 to 1,226 s each on 16 vCPUs (AMD EPYC, Intel Xeon).", "HSE06 single point in our DFT code, 4 runs (164 atoms): 500 to 1,017 s each on 16 vCPUs (AMD EPYC, Intel Xeon)."]}